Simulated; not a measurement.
{"formula": "CaMg30FeO32", "space_group": "P4/mmm", "property": "magnetic ground state among collinear orders", "method": {"name": "r²SCAN+U (U = 2.5 eV on Fe)", "program": "dft", "known_error": "On oxides and halides with a U in our tests, it told rightly whether a magnet has a net moment or is an antiferromagnet in 158 of 184, missed measured ordered moments by 0.3 μB on average, and gave an order to 10 of 11 that really have none. Its competing phases and elements may have used any of our builds. Put on one zero, their energies agreed within 0.13 meV per atom in nine of ten, but about one magnetic run in fifty ended in another state."}, "notes": ["The moments are spins alone, and a site's is that within a sphere whose radius is about 0.4 of its atom's shortest bond.", "A label such as O1 counts that element's sites, in the structure's order.", "In our tests on oxides, the gap in r²SCAN with a U missed measured ones by 0.5 eV on average, and was about as often too wide as too narrow."], "caution": "Some of these results are doubtful; see the notes after them.", "structure": {"cell": {"a": 8.477, "c": 8.448}, "sites": [["Ca", "1a", 0, 0, 0], ["Mg", "1c", 0.5, 0.5, 0], ["Mg", "1d", 0.5, 0.5, 0.5], ["Mg", "2e", 0, 0.5, 0.5], ["Mg", "2f", 0, 0.5, 0], ["Mg", "4j", 0.2531, 0.2531, 0], ["Mg", "4k", 0.25, 0.25, 0.5], ["Mg", "8s", 0.2547, 0, 0.253], ["Mg", "8t", 0.2506, 0.5, 0.2506], ["Fe", "1b", 0, 0, 0.5], ["O", "2g", 0, 0, 0.262], ["O", "2h", 0.5, 0.5, 0.2502], ["O", "4i", 0, 0.5, 0.251], ["O", "4l", 0.2623, 0, 0], ["O", "4m", 0.2591, 0, 0.5], ["O", "4n", 0.2522, 0.5, 0], ["O", "4o", 0.2514, 0.5, 0.5], ["O", "8r", 0.2496, 0.2496, 0.2499]], "relaxed_in": "r²SCAN+U (U = 2.5 eV on Fe)", "starting_structure": "a calculated one from the Materials Project"}, "values": {"magnetic_order": "ferromagnetic", "kind_of_order_is_decided_in_this_method": false, "net_moment_μB_per_formula_unit": 4.0, "magnetisation_T": 0.077, "site_moments_μB": {"Fe": 3.37, "O1": 0.05, "O5": 0.04}, "list_of_orders": [{"order": "spins opposed in all of the Fe–Fe pairs at 8.45 Å and all at 8.48 Å", "energy_meV_per_magnetic_atom": -0.3}, {"order": "spins opposed in all of the Fe–Fe pairs at 8.45 Å and half at 8.48 Å", "energy_meV_per_magnetic_atom": -0.3}, {"order": "spins opposed in all of the Fe–Fe pairs at 8.45 Å and none at 8.48 Å", "energy_meV_per_magnetic_atom": -0.3}, {"order": "spins opposed in none of the Fe–Fe pairs at 8.45 Å and all at 8.48 Å", "energy_meV_per_magnetic_atom": 0.0}, {"order": "parallel spins", "energy_meV_per_magnetic_atom": 0}]}, "ground_state": {"method": "r²SCAN+U", "program": "dft", "energy_above_hull_meV_per_atom": 19}, "notes_on_the_results": {"notes": ["By their coarse meshes of k-points, the list's energies can be several meV off.", "The lowest calculated mixture of competing phases rests on the fitted energy of Fe, with which that metal's compounds are usually off by 0.1 eV for each of its atoms, and seldom by over 0.3. Alloys and other metal-rich compounds of Fe are left out in r²SCAN+U, and one of them might lower the mixture.", "The magnetic order is undecided, since the lowest states are too close to rank with confidence. One of them has opposed spins and no net moment, and the values are for another. The spins lie 8.4 Å or more apart and hardly couple, so they would be paramagnetic at all but the lowest temperatures.", "No state is clearly lower than this one, of those found from seven collinear starts. The list's distances and energies, per Fe, are from rougher runs with fewer k-points, on the structure relaxed from parallel spins. With the full k-points, and relaxed only where that promised a gain, the best other state lies 0.3 meV per Fe lower. That is so slight that parallel spins are shown by convention. The list leaves out further states, from 0.0 up.", "The electrons with a U may settle in several states, and this is the lowest that a search found in this cell."]}}